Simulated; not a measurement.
{"formula": "GdMn3V4O12", "space_group": "R-3", "property": "magnetic ground state among collinear orders", "method": {"name": "r²SCAN+U (U = 1.7 eV on Mn and 1 eV on V)", "program": "dft", "known_error": "On oxides and halides with a U in our tests, it told rightly whether a magnet has a net moment or is an antiferromagnet in 158 of 184, missed measured ordered moments by 0.3 μB on average, and gave an order to 10 of 11 that really have none. Its competing phases and elements may have used one too. Put on one zero, their energies agreed within 0.13 meV per atom in nine of ten, but about one magnetic run in fifty ended in another state."}, "notes": ["The moments are spins alone, and a site's is that within a sphere whose radius is about 0.4 of its atom's shortest bond.", "A label such as V2 counts that element's sites, in the structure's order.", "The crystal's structure is within 0.1 Å of space group Im-3.", "In our tests on oxides, the gap in r²SCAN with a U missed measured ones by 0.5 eV on average, and was about as often too wide as too narrow.", "With a U, an order of the d orbitals can distort a crystal far more than it really does."], "caution": "Some of these results are doubtful; see the notes after them.", "values": {"magnetic_order": "ferromagnetic", "kind_of_order_is_decided_in_this_method": true, "net_moment_μB_per_formula_unit": 27.0, "magnetisation_T": 1.52, "site_moments_μB": {"Gd": 6.97, "Mn": 3.65, "V2": 1.42, "V1": 1.43}, "list_of_orders": [{"order": "parallel spins", "energy_meV_per_magnetic_atom": -1.3}, {"order": "Gd opposed to Mn and V (spins opposed in none of the Mn–V2 pairs at 3.22 Å, none of the Mn–V1 pairs at 3.23 Å, none of the V2–V2 pairs at 3.72 Å, none of the V1–V2 pairs at 3.72 Å and all of the Gd–V1 pairs at 3.22 Å)", "energy_meV_per_magnetic_atom": 0}, {"order": "spins opposed in 2/9 of the Mn–V2 pairs at 3.22 Å, 1/3 of the Mn–V1 pairs at 3.23 Å, 1/3 of the V2–V2 pairs at 3.72 Å, 1/3 of the V1–V2 pairs at 3.72 Å and none of the Gd–V1 pairs at 3.22 Å", "energy_meV_per_magnetic_atom": 20}, {"order": "spins opposed in half of the Mn–V2 pairs at 3.22 Å, half of the Mn–V1 pairs at 3.23 Å, all of the V2–V2 pairs at 3.72 Å, none of the V1–V2 pairs at 3.72 Å and half of the Gd–V1 pairs at 3.22 Å", "energy_meV_per_magnetic_atom": 48}, {"order": "Gd and Mn opposed to V (spins opposed in all of the Mn–V2 pairs at 3.22 Å, all of the Mn–V1 pairs at 3.23 Å, none of the V2–V2 pairs at 3.72 Å, none of the V1–V2 pairs at 3.72 Å and all of the Gd–V1 pairs at 3.22 Å)", "energy_meV_per_magnetic_atom": 135}, {"order": "Gd and V opposed to Mn (spins opposed in all of the Mn–V2 pairs at 3.22 Å, all of the Mn–V1 pairs at 3.23 Å, none of the V2–V2 pairs at 3.72 Å, none of the V1–V2 pairs at 3.72 Å and none of the Gd–V1 pairs at 3.22 Å)", "energy_meV_per_magnetic_atom": 139}]}, "structure": {"cell": {"a": 10.535, "c": 6.441}, "sites": [["Gd", "3a", 0, 0, 0], ["Mn", "9e", 0.5, 0, 0], ["V", "3b", 0, 0, 0.5], ["V", "9d", 0.5, 0, 0.5], ["O", "18f", 0.0158, 0.1588, 0.6824], ["O", "18f", 0.0442, 0.2627, 0.0828]], "relaxed_in": "r²SCAN+U (U = 1.7 eV on Mn and 1 eV on V)", "starting_structure": "a calculated one from the Open Quantum Materials Database"}, "ground_state": {"method": "r²SCAN+U", "program": "dft", "energy_above_hull_meV_per_atom": 40}, "notes_on_the_results": {"notes": ["By their coarse meshes of k-points, the list's energies can be several meV off.", "The crystal's relaxation began in space group Im-3 with 20 atoms in the primitive cell, and didn't keep that symmetry.", "The pairs of Mn and V spins that O bridges at over 140° are V–O–V at 3.72 Å (140°).", "This is the lowest state found from 55 collinear starts. The list's distances and energies, per Gd or Mn or V atom, are from rougher runs with fewer k-points, on the structure relaxed from parallel spins. With the two compared states relaxed and with the full k-points, the best other state lies 1.3 meV per Gd or Mn or V atom higher. The list leaves out further states, from +24 up. In the list, the states at +135 and +139 are metals.", "The electrons with a U may settle in several states, and this is the lowest that a search found in this cell. The orbitals with a U have less symmetry than the starting structure, and the atoms were free to follow. A run that starts from free atoms' orbitals, with high parallel spins, ends instead in a metal. That lies 3 meV per atom above the lowest state that a search of the orbitals finds, with both on a starting guess that a learned potential had relaxed and DFT hadn't."]}}